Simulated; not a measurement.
{"formula": "CsRbAgCl3", "space_group": "P2_1/m", "property": "refractive index and optical absorption", "method": {"name": "r²SCAN+rVV10 by independent particles, moved to HSE06's gap, without excitons, local fields, phonons or spin–orbit coupling", "program": "dft", "known_error": "In our tests on 54 crystals with direct gaps over 1.2 eV, it missed the refractive index measured below the gap by 3% on average, while Abbe numbers were about a quarter too high, and absorption near the edge was often only half the measured."}, "notes": ["The onsets rest on HSE06's gap, which is too narrow in such halides, and leave out excitons, which lower a real edge and so take back part of that error. In our tests on five, that gap lay from 1.5 eV under the measured edge of absorption to 0.3 above it.", "The remaining notes are on the crystal's structure and ground state.", "r²SCAN+rVV10 puts Cu's and Ag's filled d levels too high, so such a compound's gap is typically 1 to 2 eV too narrow, and can close."], "caution": "Some of these results are doubtful; see the notes after them.", "structure": {"cell": {"a": 9.909, "b": 4.435, "c": 9.843, "beta": 100.44}, "sites": [["Cs", "2e", 0.1739, 0.25, 0.2104], ["Rb", "2e", 0.6469, 0.25, 0.1674], ["Ag", "2e", 0.0848, 0.25, 0.5901], ["Cl", "2e", 0.108, 0.25, 0.8491], ["Cl", "2e", 0.5842, 0.25, 0.8368], ["Cl", "2e", 0.8142, 0.25, 0.4957]], "relaxed_in": "r²SCAN+rVV10", "starting_structure": "a calculated one from the Alexandria database"}, "values": {"refractive_index_at_long_wavelengths": 1.62, "electronic_permittivity": 2.62, "refractive_index_at_589_nm": 1.64, "refractive_index_at_589_nm_by_polarisation": {"at 32° from a": 1.63, "at 21° from c": 1.64, "along b": 1.65}, "birefringence_at_long_wavelengths": 0.016, "birefringence_at_589_nm": 0.019, "abbe_number": 38, "onset_of_direct_absorption_at_1_per_μm_eV": 4.29, "onset_above_band_gap_eV": 0.03, "onset_of_direct_absorption_at_10_per_μm_eV": 6.3, "direct_absorption_at_589_nm_per_μm": 0, "efficiency_of_an_ideal_solar_cell_0.5_μm_thick_by_direct_absorption_percent": 0.0}, "ground_state": {"method": "r²SCAN+rVV10", "program": "dft", "energy_above_hull_meV_per_atom": 55, "magnetic_order": "none"}, "notes_on_the_results": {"notes": ["Every transition is moved up by 1.03 eV, which makes the least direct gap 4.26 eV, as in HSE06. That is also its band gap.", "The transition across r²SCAN+rVV10's least direct gap, at Γ, is weak: its Kane energy 2|p|²/m is 0.72 eV, as a mean over polarisations. The first transition at that point whose mean Kane energy is 1 eV or more lies 2.04 eV higher.", "Some polarisation reaches 1 per μm at 4.26 eV, and at 4.41 eV all of them do, a spread of 0.15 eV. The first polarisation lies along b and the last at 16° from c, 90° apart.", "Up to 11 eV, the mean ε₂, smoothed by 0.1 eV, has peaks of 0.54 at 4.6 eV, 0.53 at 6.4 eV and 3.0 at 9.6 eV.", "Spin–orbit coupling, which is left out, narrows the band gap by 0.06 eV, and may move the onsets by as much."]}, "run_times": {"this_property": ["HSE06 single point with band energies (12 atoms, 12 k-points, bands at 4 k-points): 30 s on 16 vCPUs (Intel Xeon).", "r²SCAN+rVV10 single point with independent-particle optics (12 atoms, 48 k-points, 131 bands, k·p interpolation between the k-points): 58 s on 4 vCPUs (Intel Xeon).", "r²SCAN+rVV10 single point with independent-particle optics (12 atoms, 48 k-points, 1 k-point for the optics, 30 empty bands): 39 s on 4 vCPUs (Intel Xeon).", "Together these used 14 vCPU-minutes."]}}